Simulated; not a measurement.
{"formula": "LaAu2AlGe", "space_group": "P4/nmm", "property": "Mössbauer parameters", "of": {"nucleus": "197Au"}, "method": {"name": "r²SCAN", "program": "dft", "known_error": "Those of linear gold(I) were 11 to 38% too small, and those of square-planar gold(III) up to 1.9 mm/s off, most of all where the measured one is near zero."}, "notes": ["Spin–orbit coupling is left out, which can move the gradients at and beside Au. In our tests it moved some heavy elements' by next to nothing, and Bi's in Bi₂Se₃ by over half.", "The line was fitted to shifts from −1.47 to +2.45 mm/s, so one outside that range may be further off."], "values": {"sites": {"Au1": {"isomer_shift_mm_per_s": null, "quadrupole_splitting_mm_per_s": -1.14, "Vzz_1e21_V_per_m2": -10.7, "asymmetry": 0, "Vzz_axis": "along c"}, "Au2": {"isomer_shift_mm_per_s": null, "quadrupole_splitting_mm_per_s": 0.56, "Vzz_1e21_V_per_m2": 5.3, "asymmetry": 0, "Vzz_axis": "along c (towards a neighbouring Ge)"}}}, "structure": {"origin_choice": 2, "cell": {"a": 4.397, "c": 10.762}, "sites": [["La", "2c", 0.25, 0.25, 0.2407], ["Au", "2a", 0.75, 0.25, 0], ["Au", "2c", 0.25, 0.25, 0.6257], ["Al", "2b", 0.75, 0.25, 0.5], ["Ge", "2c", 0.25, 0.25, 0.8616]], "relaxed_in": "r²SCAN", "starting_structure": "a calculated one from the Open Quantum Materials Database"}, "ground_state": {"method": "r²SCAN", "program": "dft", "energy_above_hull_meV_per_atom": 0, "magnetic_order": "none"}, "notes_on_the_results": {"notes": ["The parameters are for atoms at rest. Velocities are for the γ ray of 77.3 keV. The splitting has the sign of eQVzz, for the ground level's tabulated quadrupole moment Q of +547 mb (Stone, IAEA, INDC(NDS)-0833, 2021). A site's number counts its element's sites in the structure's order.", "At Au1 the isomer shift comes out as +2.12 mm/s.", "At Au2 the isomer shift comes out as +5.03 mm/s.", "By Löwdin's projections in the DFT code, Au1's d orbitals hold 9.60 electrons, and dxy + dx²−y² − (dxz + dyz)/2 − dz² is +0.04, with z along the axis of Vzz; Au2's d orbitals hold 9.52 electrons, and dxy + dx²−y² − (dxz + dyz)/2 − dz² is +0.01, with z along the axis of Vzz. These counts move charge from anions to cations, so they compare only between sites with like neighbours, and to about 0.03 electron. A positive imbalance makes Vzz more positive, but uneven p orbitals, which aren't counted, often outweigh it.", "The isomer shift is against a source in Pt, from the density at the nucleus by a straight line that is fitted to the measured shifts of 12 sites. It misses those by nearly a fifth of their range, so the shift isn't given as a value."]}, "run_times": {"this_property": ["r²SCAN single point with electric field gradients (10 atoms, 1,960 k-points): 35 s on 4 vCPUs (AMD EPYC).", "r²SCAN single point with electric field gradients on a coarser k-mesh as a check (10 atoms, 968 k-points): 75 s on 4 vCPUs (Intel Xeon).", "r²SCAN single point (10 atoms, 432 k-points): 30 s on 4 vCPUs (AMD EPYC).", "Together these used 9.3 vCPU-minutes."]}}